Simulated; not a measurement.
{"formula": "CuIn2AsTe2", "space_group": "I-4m2", "property": "electronic permittivity and Born charges", "method": {"name": "HSE06 perturbation theory, with the ions held, on the structure from r²SCAN+rVV10", "program": "dft", "known_error": "In our tests of HSE06 on 19 crystals without moments, the electronic permittivity was typically 2% from the measured one, and at worst 35% too low."}, "notes": ["The structure's stability wasn't tested in HSE06.", "The remaining notes are on the crystal's structure and ground state.", "r²SCAN+rVV10 puts Cu's and Ag's filled d levels too high, so such a compound's gap is typically 0.6 to 1.1 eV too narrow, and can close.", "With spin–orbit coupling a gap in r²SCAN+rVV10 is usually too narrow, so it needn't be nearer the real one than the gap without."], "caution": "Some of these results are doubtful; see the notes after them.", "structure": {"cell": {"a": 4.356, "c": 18.505}, "sites": [["Cu", "2a", 0, 0, 0], ["In", "4e", 0, 0, 0.3309], ["As", "2c", 0, 0.5, 0.25], ["Te", "4f", 0, 0.5, 0.5735]], "relaxed_in": "r²SCAN+rVV10", "starting_structure": "a calculated one, made by putting other elements into a structure from the Materials Project or the Crystallography Open Database and relaxing it with the learned potential PET-OMat"}, "values": {"electronic_permittivity": null, "refractive_index": null, "principal_refractive_indices": null, "birefringence": null, "reflectance_below_the_gap": null, "electronic_polarisability_Å3_per_formula_unit": null, "electronic_permittivity_tensor": null, "born_charges_e": null}, "ground_state": {"method": "r²SCAN+rVV10", "program": "dft", "energy_above_hull_meV_per_atom": 2, "magnetic_order": "none"}, "notes_on_the_results": {"notes": ["The numbers that follow are only as calculated, and are too unsure to count as results. The response to a field didn't converge with the k-points of our usual mesh, and no finer one was run.", "Electronic permittivity ε∞, with the ions held: 9.58 in the plane of a and b and 10.60 along c, with a mean of 9.92. Well below the gap and above the vibrations, the mean gives a refractive index of 3.150, and the birefringence is 0.161, with the higher index for a field along c.", "Born charges in e, as means over directions: Cu +0.92, In +2.66, As −2.50 (principal values −2.65, −2.65 and −2.20), Te −1.87 (principal values −2.43, −1.85 and −1.32).", "Where the gap without exact exchange is narrow or closed, as it is here, HSE06's electronic permittivity can be far off.", "Spin–orbit coupling closes the gap in r²SCAN+rVV10, so these values, which leave it out, may be far off."]}, "run_times": {"this_property": ["HSE06 single point (6 atoms, 75 k-points): 62 s on 16 vCPUs (AMD EPYC).", "HSE06 DFPT permittivity and Born charges with their ground state (6 atoms, 75 k-points): 7.7 min on 16 vCPUs (AMD EPYC).", "Together these used 2.3 vCPU-hours."]}}